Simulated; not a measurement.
{"fragment": "CHCHCHCHC", "formula": "C5H4", "face": "PtSi(011)", "about": "Part of a network of reactions for the thermal atomic layer deposition of PtSi on itself. The slab was cut from the crystal at rev-vdW-DF2's lattice (a = 5.657, b = 3.626, c = 5.967 Å), and is 8.2 Å thick, with its lowest 50% of atoms held and Si outermost. In rev-vdW-DF2 it had the lowest surface energy of 37 endings of 9 low-index faces that aren't polar, each in its smallest cell, at chemical potentials midway between those of the film's equilibria with its two neighbouring solids. In rev-vdW-DF2's tests of this slab with Cl, CO and an adatom, a finer k-mesh than the energies' moved an energy of adsorption by up to 0.02 eV (1.4%), and more held layers by 0.11 eV (9.7%), where the percentages are of those energies' mean size.", "method": "Plane-wave PAW DFT. rev-vdW-DF2 made the structures and vibrations, from starts that learned potentials proposed, and r²SCAN+rVV10, optB88-vdW and RPBE are single points on those structures. optB88-vdW is close kin to rev-vdW-DF2, so their agreement shows little, and RPBE has no dispersion, so it binds large fragments too weakly. A star marks what is adsorbed. Each fragment is alone in its cell on a clean face, where a film that grows is crowded and rough. Energies are electronic, with no zero-point energy unless they say so. The slab is Pt48Si48, with its lowest 48 atoms held, in a cell of 1.58 nm² by 25 Å, with a dipole correction. Its k-mesh is 2×2 shifted for structures and 2×2 shifted for energies, which are extrapolated from a Gaussian smearing of 0.2 eV. Each energy had a search for lower electronic states. rev-vdW-DF2's also tested for a magnet, and the other methods have spin only where it found one. Free molecules and solids were relaxed in rev-vdW-DF2 too, in cells and meshes of their own, and each method has one cutoff for them and the slab. Atoms count as bonded within 1.22 times the sum of their covalent radii plus 0.1 Å, and hollows of different stacking aren't told apart. Wavenumbers are with the slab held still, so by the reduced mass the stretch of a bond to one of its atoms is too low, by up to about half where that atom is much the lighter.", "search": "The learned potential PET-MAD relaxed 112 starts, which were made by docking it at random sites. It then tried 96 changes to the lowest. Another learned potential relaxed 144 more starts. DFT relaxed 4 of the proposed structures.", "known_errors": ["Against 9 binding energies of H, O and small molecules on Ru, Rh and Ir, derived from measurements, the mean absolute error was 0.33 eV (29% of the mean size) in rev-vdW-DF2, 0.49 (43%) in r²SCAN+rVV10, 0.33 (29%) in optB88-vdW and 0.29 (25%) in RPBE. In rev-vdW-DF2, all of them were too strong. RPBE's error is mostly that of NH₃ and two alkanes, which it binds too weakly or not at all. In rev-vdW-DF2, 7 differences between them of over 0.2 eV (0.61 on average) were 25% off, and 100% had the right sign. So rev-vdW-DF2 missed our pass mark (0.2 eV and 25%, with differences under 50% off and 85% right in sign). Trends between faces are barely tested. No measured case had a halogen, a precursor or a large ligand, or was on Mo or a compound.", "A random 75 early fragments were searched again, about three times as hard and from another seed. In rev-vdW-DF2 that found a state over 0.1 eV lower (3% of a mean formation energy) in 6 of them, by at most 0.8 eV. The larger ones among them had had about 50 to 65 starts on PET-MAD, where later ones have 112."], "first_starts_that_became_something_else_on_PET-MAD": {"cyclo[CCHCHCHCH]*": 11, "cyclo[CCH(CHCH)CH]*": 4, "CHCHCHCCH*": 1, "cyclo[CH(CHC)CHCH]*": 1}, "formation_energy_eV": {"reaction": "5 CH4(g) → CHCHCHCHC* + 8 H2(g)", "rev-vdW-DF2": 6.03, "r²SCAN+rVV10": 6.47, "optB88-vdW": 5.88, "RPBE": 7.06, "range": "1.18 eV, 19% of their mean size (0.59 eV without RPBE)", "signs": "agree"}, "in_rev-vdW-DF2": {"bonded": "C to 2 Si; C to 1 Si", "bonds_to_the_slab_Å": {"C1–Si(s)": [1.83, 1.84], "C8–Si(s)": [1.81]}, "own_bonds_Å": {"C1–C2": 1.4, "C2–H3": 1.1, "C2–C4": 1.4, "C4–H5": 1.09, "C4–C6": 1.42, "C6–H7": 1.1, "C6–C8": 1.39, "C8–H9": 1.09}, "bader_charge_e": -2.13, "bader_charges_e": {"C1": -1.47, "C2": 0.02, "H3": 0.03, "C4": -0.01, "H5": 0.03, "C6": -0.0, "H7": 0.03, "C8": -0.8, "H9": 0.04}, "work_function_eV": {"clean": 5.07, "with_it": 4.68}, "largest_move_of_a_slab_atom_Å": 1.25, "poses_and_their_eV_above_it_on_the_structures_mesh": [["C to 2 Si; C to 1 Si", 0.0], ["C to 2 Si; C to 1 Si", 0.07], ["C to 2 Pt and 1 Si; C to 1 Si", 0.49], ["C to 1 Pt and 1 Si; C to 1 Si (×2)", 0.54]], "structure_Å": "C1 0.00 0.00 1.44; C2 -0.41 0.25 2.75; H3 -0.39 1.27 3.15; C4 -0.83 -0.78 3.59; H5 -1.13 -0.52 4.60; C6 -0.91 -2.16 3.25; H7 -1.26 -2.82 4.05; C8 -0.61 -2.77 2.04; H9 -0.73 -3.85 1.94; Si(s) 0.64 0.79 -0.08; Si(s) -0.11 -1.68 0.68"}, "notes_on_the_results": {"doubts": ["It moves an atom of the slab by 1.25 Å, so it doesn't simply lie on the face as that was cut."]}, "run_times": ["a search for a fragment's poses with the learned potential PET-MAD (105 atoms): 640 s on 16 vCPUs (AMD EPYC).", "relaxations with a learned potential, and not DFT (105 atoms): 21 s on one shared H100.", "rev-vdW-DF2 relaxation of a slab, 5 runs (96 to 105 atoms): 43 to 414 s each on 16 vCPUs (AMD EPYC).", "rev-vdW-DF2 single point on a slab, with a search for lower electronic states, 3 runs (96 to 105 atoms): 25 to 1,480 s each on 16 vCPUs (AMD EPYC, Intel Xeon).", "r²SCAN+rVV10 single point on a slab, with a search for lower electronic states, 2 runs (96 to 105 atoms): 137 to 194 s each on 16 vCPUs (AMD EPYC).", "optB88-vdW single point on a slab, with a search for lower electronic states, 2 runs (96 to 105 atoms): 42 to 53 s each on 16 vCPUs (AMD EPYC).", "RPBE single point on a slab, with a search for lower electronic states, 2 runs (96 to 105 atoms): 25 to 69 s each on 16 vCPUs (AMD EPYC, Intel Xeon).", "rev-vdW-DF2 force constants of an adsorbate by finite differences in the DFT code, 2 runs (105 atoms): 859 to 946 s each on 16 vCPUs (AMD EPYC, Intel Xeon)."]}